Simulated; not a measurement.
{"property": "core-level binding energies and their shifts (XPS)", "surface": "Ge(100)-(2×1), with one OH and one H on each dimer, and every OH on the same side of the row", "species": "Hhfac (hexafluoroacetylacetone (enol)), after a reaction on the surface. It has become C5H3F6O3 (with OH from the slab, bonded to the surface's Ge). Within the slab 1 Ge–O bond opened.", "structure_from": "r²SCAN+rVV10 in our DFT code relaxed it, after a search with a learned potential. That search was for the whole adsorbate and met this product on the way, so other products may lie lower, and the barrier to it wasn't calculated. In that functional it lies at -0.92 eV from the clean slab and the free adsorbate.", "series": ["Core levels of the products of the adsorption of Hhfac on the hydroxylated (100) faces of Si and Ge, changing the share of Ge", "Core levels of the products of the adsorption of Hhfac on Ge(100), changing how the surface is ended"], "slab": "The slab was cut from the bulk crystal, with 7 atomic layers and an H-capped back. The lowest 2 layers and their H are held. The best arrangements from annealing with the learned potential PET-MAD-S were at most 0.01 eV lower in DFT. Here its cell has 56 Ge, 26 H, 6 O, 5 C and 6 F in all, on 1.28 nm², which makes 0.78 of the added species per nm².", "definition": "A binding energy is the energy that takes one electron out of that atom's core shell, with the other electrons relaxed and the nuclei held, as in the main line of an X-ray photoelectron spectrum (XPS). It counts from the clean face's vacuum level, with the substrate's own lines held where they are on the clean face, as spectra are aligned in practice. A measured spectrum counts from the sample's Fermi level, and so lies several eV lower, so it's the distances between the lines here, the substrate's included, that compare with one. A shift is this line less the other, so that a positive one is a higher binding energy. Its initial-state part is the change in the depth of the shell's Kohn–Sham level without a hole, and its final-state part is the rest, which is negative where the hole is better screened. Satellites, multiplets and vibrations are left out.", "method": "Plane-wave PAW DFT in VASP 6.6.1, in r²SCAN, HSE06 and PBEsol, all on that one structure, with a cutoff of 450 eV, real-space projectors, Gaussian smearing of 0.05 eV, a shifted 2×2 mesh, and the Coulomb kernel cut off across the vacuum. The PAW files are Ge_d, H, O, C and F. Each energy is the difference of two self-consistent total energies, with and without the hole (ΔSCF). The hole is spherical and has no spin, and the rest of the core is frozen. The runs have no spin. The electron leaves the slab. Our own classical correction turns the thin slab, with a hole in every cell, into a thick solid with one hole. It treats the hole as a charge in a layered dielectric (after Komsa and Pasquarello, Phys. Rev. Lett. 110, 095505, 2013), whose permittivity is the slab's own answer to a field in r²SCAN. With a hole the bands' fillings are held, with few or no empty bands, so VASP's warnings of too few bands and of their order are expected. The energy is minimised until a step gains under 3 meV, or for at most 16 steps (twice, if those still gain over 30), in PBEsol from the ground state's orbitals, and then in each other functional from the last one's. That aims at the state which grows out of the ground state, though where the hole pulls an empty level down, electrons can drift into it. Ge's 3d shell is in the valence, so a hole in its 3p shell stands in for one in 3d. HSE06 took one point of that mesh, plus r²SCAN's change from there to the whole mesh. Charges are Bader's, from critic2, and count the hole's own. They're only a rough guide to a shift, since a hole makes its atom's basin swell, and the border between two atoms of one element moves easily. So a species' gain of Bader electrons overstates what the hole draws from the slab, most of all where its atom is bonded to the surface. A bond here is a distance within about 0.4 Å of the sum of two covalent radii.", "scale": "The calculation gives only differences, so each functional is made to match one measured line of each element, which no shift depends on: O 1s at 539.9 eV in H2O gas (as given by Ozaki et al., 2016); C 1s at 290.84 eV in CH4 gas (as given by Wang and Chong, 2025); F 1s at 694.31 eV in HF gas (as given by Beach, 1985); Ge 3d5/2 at 36.85 eV in GeH4 gas (our estimate from the unresolved doublet's 36.9 eV in Perry and Jolly, 1973, on a later calibration).", "known_errors": "Our lab check was on bare and ended faces of Si, Ge, diamond and SiC, small organic molecules on Si and Ge, and bare III–V faces. r²SCAN missed 31 measured shifts between two lines of one element in one sample by 0.12 eV on average, or 25% of their mean size (HSE06 by 0.12 eV and PBEsol by 0.14 eV), and by 0.6 at most, and had the right sign in 24 of the 25 of 0.2 eV or more. It missed 6 distances between lines of unlike elements by 0.17 eV on average, or 0.06% (HSE06 by 0.16 eV and PBEsol by 0.24 eV), and by 0.3 at most. In a change of those from one species or surface to another it missed by 0.23 eV, or 25% of the changes' mean size. That met our own marks. It had no case like this one, with such a species on this sort of substrate, so these values' errors may be larger. On the molecules by which we chose the PAW files, r²SCAN's shifts differed on average from those of all-electron PySCF, whose whole core relaxes, by 0.03 eV for O (2%; 8 molecules; 0.05 eV in the final-state part alone), 0.05 eV for C (1%; 10 molecules; 0.03 eV in the final-state part alone), 0.03 eV for F (3%; 8 molecules; 0.01 eV in the final-state part alone) and 0.04 eV for Ge (1%; 5 molecules; 0.10 eV in the final-state part alone). In tests on a few insulators and semiconductors, a line moved by 0.03 eV on average and 0.16 at most with the holes twice as far apart, at the same coverage (21 holes, in PBEsol); by 0.03 eV on average and 0.10 at most with a thicker slab (9 holes, in PBEsol); by 0.01 eV on average and 0.08 at most with a finer k-mesh (15 holes, in PBEsol); by 0.03 eV on average and 0.13 at most with a cutoff of 600 eV and exact projectors (9 holes, in r²SCAN). No shift of a surface species from a free molecule was checked against measurements, and such a one also has the error of the face's vacuum level. The lines are for this coverage, and include the field of the species in the other cells. In three PBEsol tests outside metals, a quarter of the coverage moved a line by 0.14 to 0.37 eV, or 14 to 27% of the species' change to the vacuum level. A line also depends on its structure: bonds 0.02 Å shorter moved one molecule's Hf 4f by 0.22 eV.", "substrate": {"about": "Its own lines are of a hole on one atom near the clean slab's middle, which is only 6 Å under its outermost atoms, moved by their initial-state shifts to the mean of that element's atoms there.", "binding_energy_eV": {"Ge 3d5/2": {"r²SCAN": 33.84, "HSE06": 33.95, "PBEsol": 33.87}}, "standard_deviation_of_those_atoms'_levels_in_r²SCAN_eV": {"Ge": 0.11}, "electronic_permittivity_in_the_slab's_middle_in_r²SCAN": 14.9, "change_of_the_vacuum_level_from_the_clean_face's_in_r²SCAN_eV": 0.55}, "lines": [{"line": "O 1s", "atom": "O1", "which_is": "O in C5H2F6O2, bonded to C, and to Ge of the surface", "atoms_like_it_with_itself": 1, "bond_lengths_ang": {"C": [1.43], "surface Ge": [1.84]}, "hydrogen_bonds": ["accepted from O, 1.73 Å from the H"], "height_over_the_clean_face's_outermost_heavy_atom_ang": 0.0, "binding_energy_eV": {"r²SCAN": 536.31, "HSE06": 536.35, "PBEsol": 536.36}, "shifts": [{"from": "free Hhfac's O bonded to C", "eV": {"HSE06": -2.57, "PBEsol": -2.58}, "initial-state_part_in_r²SCAN_eV": -0.6, "final-state_part_in_r²SCAN_eV": -1.99}], "in_r²SCAN": {"bader_charge_without_and_with_the_hole_e": [-1.19, -0.73], "species'_gain_of_bader_electrons_with_the_hole": 0.34, "correction_for_the_hole's_images_already_included_eV": 2.7}}, {"line": "C 1s", "atom": "C2", "which_is": "C in C5H2F6O2, bonded to O and 2 C, and to O of the surface", "atoms_like_it_with_itself": 1, "bond_lengths_ang": {"O": [1.43], "C": [1.5, 1.55], "surface O": [1.38]}, "height_over_the_clean_face's_outermost_heavy_atom_ang": 1.1, "binding_energy_eV": {"r²SCAN": 293.12, "HSE06": 293.31, "PBEsol": 293.03}, "shifts": [{"from": "free Hhfac's C bonded to O and 2 C (the one at 294.47 eV in r²SCAN, 1.23, 1.43 and 1.54 Å from its heavy neighbours)", "eV": {"r²SCAN": -1.34, "HSE06": -1.42, "PBEsol": -1.33}, "initial-state_part_in_r²SCAN_eV": 0.15, "final-state_part_in_r²SCAN_eV": -1.49}], "in_r²SCAN": {"bader_charge_without_and_with_the_hole_e": [1.15, 0.0], "species'_gain_of_bader_electrons_with_the_hole": 0.7, "correction_for_the_hole's_images_already_included_eV": 2.86}}, {"line": "F 1s", "atom": "F3", "which_is": "F in C5H2F6O2, bonded to C", "atoms_like_it_with_itself": 6, "bond_lengths_ang": {"C": [1.34]}, "height_over_the_clean_face's_outermost_heavy_atom_ang": 1.2, "binding_energy_eV": {"r²SCAN": 692.46, "HSE06": 692.49, "PBEsol": 692.41}, "shifts": [{"from": "free Hhfac's F bonded to C (the mean of 6 such atoms, at 694.49 eV in r²SCAN, which lie from 694.41 to 694.63)", "eV": {"r²SCAN": -2.03, "HSE06": -2.04, "PBEsol": -2.04}, "initial-state_part_in_r²SCAN_eV": -0.69, "final-state_part_in_r²SCAN_eV": -1.34}], "in_r²SCAN": {"bader_charge_without_and_with_the_hole_e": [-0.66, 0.07], "species'_gain_of_bader_electrons_with_the_hole": 0.13, "range_of_the_like_atoms'_initial-state_shifts_from_this_one_eV": [-0.05, 0.12], "correction_for_the_hole's_images_already_included_eV": 2.97}}, {"line": "O 1s", "atom": "O4", "which_is": "O in C5H2F6O2, bonded to H and C", "atoms_like_it_with_itself": 1, "bond_lengths_ang": {"H": [0.99], "C": [1.35]}, "hydrogen_bonds": ["accepted from O, 1.86 Å from the H", "donated to O, 1.73 Å from the H"], "height_over_the_clean_face's_outermost_heavy_atom_ang": 1.4, "binding_energy_eV": {"r²SCAN": 538.32, "HSE06": 538.31, "PBEsol": 538.27}, "shifts": [{"from": "free Hhfac's O bonded to H and C", "eV": {"r²SCAN": -2.11, "HSE06": -2.1, "PBEsol": -2.13}, "initial-state_part_in_r²SCAN_eV": -0.84, "final-state_part_in_r²SCAN_eV": -1.27}], "in_r²SCAN": {"bader_charge_without_and_with_the_hole_e": [-1.21, -0.78], "species'_gain_of_bader_electrons_with_the_hole": 0.18, "correction_for_the_hole's_images_already_included_eV": 2.97}}, {"line": "C 1s", "atom": "C5", "which_is": "C in C5H2F6O2, bonded to 3 F and C", "atoms_like_it_with_itself": 2, "bond_lengths_ang": {"F": [1.34, 1.34, 1.34], "C": [1.55]}, "height_over_the_clean_face's_outermost_heavy_atom_ang": 1.9, "binding_energy_eV": {"r²SCAN": 296.69, "HSE06": 296.95, "PBEsol": 296.49}, "shifts": [{"from": "free Hhfac's C bonded to 3 F and C (the one at 298.76 eV in r²SCAN, 1.32, 1.34, 1.35 and 1.54 Å from its heavy neighbours)", "eV": {"r²SCAN": -2.07, "HSE06": -2.09, "PBEsol": -2.06}, "initial-state_part_in_r²SCAN_eV": -0.7, "final-state_part_in_r²SCAN_eV": -1.37}], "in_r²SCAN": {"bader_charge_without_and_with_the_hole_e": [1.86, 0.92], "species'_gain_of_bader_electrons_with_the_hole": 0.21, "range_of_the_like_atoms'_initial-state_shifts_from_this_one_eV": [0.0, 0.23], "correction_for_the_hole's_images_already_included_eV": 3.05}}, {"line": "C 1s", "atom": "C6", "which_is": "C in C5H2F6O2, bonded to 2 C and O", "atoms_like_it_with_itself": 1, "bond_lengths_ang": {"C": [1.33, 1.5], "O": [1.35]}, "height_over_the_clean_face's_outermost_heavy_atom_ang": 2.0, "doubt": "Its energy was slow to settle, probably as electrons drifted into a level that the hole pulls down. So every functional's value may include some or all of that transfer, and a measured line may be split, or lie higher. ", "binding_energy_eV": {"r²SCAN": 291.76, "HSE06": 291.89, "PBEsol": 291.71}, "shifts": [{"from": "free Hhfac's C bonded to O and 2 C (the one at 294.33 eV in r²SCAN, 1.31, 1.36 and 1.52 Å from its heavy neighbours)", "eV": {"r²SCAN": -2.57, "HSE06": -2.6, "PBEsol": -2.55}, "initial-state_part_in_r²SCAN_eV": -1.3, "final-state_part_in_r²SCAN_eV": -1.27}], "in_r²SCAN": {"bader_charge_without_and_with_the_hole_e": [0.61, -0.54], "species'_gain_of_bader_electrons_with_the_hole": 0.19, "correction_for_the_hole's_images_already_included_eV": 3.03}}, {"line": "C 1s", "atom": "C7", "which_is": "C in C5H2F6O2, bonded to H and 2 C", "atoms_like_it_with_itself": 1, "bond_lengths_ang": {"H": [1.08], "C": [1.33, 1.5]}, "height_over_the_clean_face's_outermost_heavy_atom_ang": 1.9, "binding_energy_eV": {"r²SCAN": 289.48, "HSE06": 289.58, "PBEsol": 289.49}, "shifts": [{"from": "free Hhfac's C bonded to H and 2 C", "eV": {"r²SCAN": -2.31, "HSE06": -2.25, "PBEsol": -2.32}, "initial-state_part_in_r²SCAN_eV": -0.87, "final-state_part_in_r²SCAN_eV": -1.44}], "in_r²SCAN": {"bader_charge_without_and_with_the_hole_e": [-0.04, -1.19], "species'_gain_of_bader_electrons_with_the_hole": 0.18, "correction_for_the_hole's_images_already_included_eV": 3.03}}, {"line": "Ge 3d5/2", "atom": "Ge8", "which_is": "surface Ge bonded to 3 Ge, and to O of the species", "atoms_like_it_with_itself": 1, "bond_lengths_ang": {"Ge": [2.45, 2.46, 2.51], "species O": [1.84]}, "height_over_the_clean_face's_outermost_heavy_atom_ang": -1.6, "binding_energy_eV": {"r²SCAN": 34.5, "HSE06": 34.64, "PBEsol": 34.47}, "shifts": [{"from": "the substrate's own line", "eV": {"r²SCAN": 0.66, "HSE06": 0.69, "PBEsol": 0.6}, "initial-state_part_in_r²SCAN_eV": 0.44, "final-state_part_in_r²SCAN_eV": 0.22}], "in_r²SCAN": {"bader_charge_without_and_with_the_hole_e": [0.6, 0.38], "correction_for_the_hole's_images_already_included_eV": 2.35}}, {"line": "O 1s", "atom": "O9", "which_is": "surface O bonded to H, and to C of the species", "atoms_like_it_with_itself": 1, "bond_lengths_ang": {"H": [0.99], "species C": [1.38]}, "hydrogen_bonds": ["donated to O, 1.67 Å from the H"], "height_over_the_clean_face's_outermost_heavy_atom_ang": 0.7, "binding_energy_eV": {"r²SCAN": 537.29, "HSE06": 537.32, "PBEsol": 537.24}, "in_r²SCAN": {"bader_charge_without_and_with_the_hole_e": [-1.26, -0.76], "correction_for_the_hole's_images_already_included_eV": 2.8}}], "agreement_of_the_functionals": {"shifts_whose_sign_they_agree_on": 8, "shifts_whose_sign_they_disagree_on": 0, "their_mean_span": "0.05 eV, or 2% of the shifts' mean size"}, "clean_face's_top_atoms'_binding_energies_in_r²SCAN_eV": ["O bonded to H and Ge, 0.0 Å deep: 536.06", "Ge bonded to O and 3 Ge, 1.7 Å deep: 34.35", "Ge bonded to H and 3 Ge, 1.6 Å deep: 33.93", "Ge bonded to 4 Ge, 2.9 Å deep: 33.77"], "structure": {"about": "In Å, with z along the outward normal. The atoms with lines are numbered, and the rest of the species and the slab's nearest atoms follow.", "cell_ang": [[11.313, 0.0, 0.0], [0.0, 11.313, 0.0], [0.0, 0.0, 25.0]], "atoms": ["O1 0.00 0.00 0.00", "C2 -0.12 -0.90 1.10", "F3 -2.43 -0.31 1.19", "O4 1.76 1.34 1.38", "C5 -1.31 -0.32 1.92", "C6 1.93 0.16 2.02", "C7 1.13 -0.90 1.93", "Ge8 0.52 -0.65 -1.64", "O9 -0.40 -2.19 0.71", "C 3.18 0.19 2.86", "F 3.43 -0.99 3.43", "F 3.07 1.11 3.84", "F 4.24 0.54 2.12", "F -1.06 0.94 2.31", "F -1.54 -1.06 3.01", "H 1.36 -1.80 2.49", "H 1.00 1.19 0.76", "H -1.36 -2.35 0.56", "H 2.94 2.56 0.62", "Ge -1.37 -1.58 -2.90", "Ge 1.47 1.29 -2.81", "Ge 2.31 -2.41 -1.58", "O -2.81 -2.93 -0.05", "H 5.56 0.07 -0.18", "O 3.31 3.13 -0.08", "H 2.67 -2.78 -0.14", "H -3.36 -3.57 0.41", "Ge -2.34 -3.49 -1.72", "H -0.21 -5.58 -0.17", "H -3.01 2.88 -0.18", "Ge 3.44 2.27 -1.65"]}, "run_times": ["the ground state of a slab in VASP, in PBEsol and then r²SCAN, with its answer to a field (99 atoms): 1,428 s on 16 vCPUs (Intel Xeon).", "the ground state of a slab in VASP, in PBEsol and then r²SCAN and then HSE06 (99 atoms): 1,811 s on 16 vCPUs (Intel Xeon).", "a core hole of a slab in VASP, in PBEsol and then r²SCAN, 9 runs (99 atoms): 612 to 1,031 s each on 16 vCPUs (AMD EPYC, Intel Xeon).", "a core hole of a slab in VASP, in PBEsol and then r²SCAN and then HSE06, 9 runs (99 atoms): 1,543 to 2,929 s each on 16 vCPUs (AMD EPYC, Intel Xeon)."]}